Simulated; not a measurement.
{"material": "α-In₂Se₃ (fourfold side down) on α-In₂Se₃ (fourfold side up), antiparallel, under a vertical pressure of 2 GPa", "series": ["α-In₂Se₃ (fourfold side down) on α-In₂Se₃ (fourfold side up), antiparallel: the vertical pressure changes"], "method": "Plane-wave PAW DFT in VASP, with static nuclei and a dipole correction, for a free-standing stack. It's relaxed in r²SCAN+rVV10 at 380 eV and 9×9 k-points, and again in each of rev-vdW-DF2, optB86b-vdW and LDA, on that method's own lattice. The lattice is the lone layer's. HSE06-D3(BJ) gives single points on the r²SCAN+rVV10 structures, at 350 eV and 6×6 k-points. Levels are generalised Kohn–Sham ones, on the mesh and the lines of symmetry, or for HSE06 on its mesh and at the main method's edges and valleys. Spin–orbit coupling is left out unless it's named, and starts with spin were tried in r²SCAN+rVV10. Each layer's type of structure is assumed, and it may never have been made in that form. The whole upper layer is shifted along the cell's long diagonal, and at each shift only its mean place in the plane is held. Each stacking keeps its symmetry, which in the hollows is threefold. Barriers and stresses are read from a Fourier series through those energies and slopes. The pressure is a constant force on the outermost atoms, whose work the energies include. Real bilayers switch by moving their walls, so the barrier gives no coercive field. The FFT grids are set by hand, so that compared runs share them, and VASP warns wherever one is under its accurate size.", "definitions": "In the eclipsed stacking the facing anions lie over each other, and the hollow ones are a third and two thirds of the cell's long diagonal from it. A stacking's letters are its planes' sites from the bottom, with capitals for the anions and a space between layers. Two layers are parallel if the sites run the same way from the first plane of each to its second. The binding energy is against the layers alone on the same lattice, per area of one interface, and a spacing is between the facing planes of atoms. The potential's step is the electrostatic potential in the vacuum above less that below, and so is positive where the dipole points up. An electron's vacuum level is that much higher below than above. The polarisation is the dipole per area, which is ε₀ times the step. The moved electrons are those that cross the middle of a gap as the layers are put together.", "known_errors": ["Against measurements, r²SCAN+rVV10's mean absolute error, as a share of their mean, is 16% for the steps of BN's and four dichalcogenides' parallel stacks of 2 to 6 layers (chiefly Wang et al., arXiv:2108.07659, and Cao et al., arXiv:2407.20303; 14 values, mostly too low; 18% in changes between like cases, with 13 of 16 the right way; mark met); 2.8% for a BN bilayer's steps up to 1.7 GPa (arXiv:2609.30491; 5 values, mostly too high; 13% in changes between like cases, with 10 of 10 the right way; mark met); 6% for the splittings at K between the layers of WSe₂ (2 values; 36% in changes between like cases, with 1 of 1 the right way; mark met); 7% for bilayers' shear modes (10 values, mostly too low; 29% in changes between like cases, with 4 of 4 the right way; mark met); 6% for their breathing modes (7 values, mostly too low; 48% in changes between like cases, with 5 of 5 the right way; mark met); 51% for a shear wall's width in WS₂ (Weston et al., arXiv:1911.12664, who don't define it; 1 value, too high; mark missed); 0.3% for hexagonal layers' lattice constants, against their bulk crystals' (11 values, mostly too high; 2.2% in changes between like cases, with 53 of 53 the right way; mark met); 1.6% for the distances between layers' middles, against their bulk crystals' (13 values, mostly too high; 3.4% in changes between like cases, with 67 of 67 the right way; mark met). The marks are our own, and were set beforehand.", "Barriers and binding energies weren't checked against measurements. In an early sample of these bilayers, the bridge's energy differs from the RPA's by 6% (40 cases, and 30% at worst) in r²SCAN+rVV10, and by 77% (40 cases, mostly above, and 124% at worst) in HSE06-D3(BJ). Neither the RPA nor HSE06-D3(BJ) has its own spacings, on which that energy depends steeply.", "The LDA has no long-range dispersion. Its binding energies in an early sample of bilayers differ from r²SCAN+rVV10's by 34% (144 cases, mostly below, and 50% at worst).", "In an early sample, Quantum ESPRESSO differs from VASP by 7% (47 cases, mostly below, and at worst −9.9 against +1.9 mV) in the step, and 11% (56 cases, mostly below, and 18% at worst) in the bridge's energy. Each such percentage is the sum of the differences' sizes over the sum of the values'. A later case can differ by more than the sample's worst.", "A Janus layer's own step differs between the codes through Quantum ESPRESSO's potentials, which were made for PBE. In one MoSSe layer its step is 11% under VASP's with PseudoDojo's and 5% over with SG15's, while harder potentials move VASP's by under 2%.", "Band edges and gaps weren't checked against measurements. These methods' gaps, HSE06's included, are usually under a free layer's quasiparticle gap.", "Sliding needn't be the easiest way out of a hollow, since a layer of this type can also change into its β form. "], "doubts": ["Some of these results are doubtful; see the notes after them."], "layers_from_the_bottom": [{"layer": "α-In₂Se₃ (fourfold side up)", "structure": "of α-In₂Se₃'s type", "r²SCAN+rVV10": {"own_lattice_constant_A": 4.028, "strain_percent": 0.0, "size_of_its_own_step_V": 1.364}}, {"layer": "α-In₂Se₃ (fourfold side down)", "structure": "of α-In₂Se₃'s type", "r²SCAN+rVV10": {"own_lattice_constant_A": 4.028, "strain_percent": 0.0, "size_of_its_own_step_V": 1.364}}], "symmetry": "The two hollow stackings are each other's mirror images, with the same energy and opposite dipoles. So only the first is listed, and the bridge and the eclipsed stacking have no vertical dipole.", "lattice_constant_A": {"r²SCAN+rVV10": 4.028, "rev-vdW-DF2": 4.057, "optB86b-vdW": 4.047, "LDA": 3.982}, "stackings": {"first hollow": {"sites": "AcBbA BcCaB", "spacing_A": {"r²SCAN+rVV10": 2.832, "rev-vdW-DF2": 2.728, "optB86b-vdW": 2.731, "LDA": 2.637}, "potential's_step_mV": {"r²SCAN+rVV10": -4.2, "rev-vdW-DF2": -16.3, "optB86b-vdW": -16.5, "LDA": -20.5, "HSE06-D3(BJ)": -0.5}, "upward_force_left_on_the_upper_layer_eV_per_A_per_cell": {"HSE06-D3(BJ)": -0.122}, "electrons_moved_up_1e12_per_cm2": {"r²SCAN+rVV10": [0.68]}, "rise_of_the_mean_potential_at_the_atoms_between_the_layers_mV": {"r²SCAN+rVV10": -4.6, "rev-vdW-DF2": -16.1, "rev-vdW-DF2 with spin–orbit coupling": -15.9, "optB86b-vdW": -16.3, "LDA": -21.8, "HSE06": -0.5}, "shear_mode_of_rigid_layers_per_cm": {"r²SCAN+rVV10": 17.3, "rev-vdW-DF2": 17.7, "optB86b-vdW": 17.7, "LDA": 18.7}, "breathing_mode_of_rigid_layers_per_cm": {"r²SCAN+rVV10": 30.9, "rev-vdW-DF2": 31.1, "optB86b-vdW": 31.1, "LDA": 32.5}, "gap_eV": {"r²SCAN+rVV10": 0.94, "rev-vdW-DF2": 0.468, "rev-vdW-DF2 with spin–orbit coupling": 0.445, "optB86b-vdW": 0.5, "LDA": 0.495, "HSE06": 1.288}, "valence_and_conduction_edges_against_the_vacuum_above_eV": {"r²SCAN+rVV10": [-6.745, -5.805], "rev-vdW-DF2": [-6.52, -6.052], "rev-vdW-DF2 with spin–orbit coupling": [-6.478, -6.033], "optB86b-vdW": [-6.481, -5.981], "LDA": [-6.519, -6.024], "HSE06": [-6.995, -5.707]}, "their_places": {"r²SCAN+rVV10": ["0.30 of the way from Γ to M, with 17% and 83% on the layers from the bottom", "Γ, with 47% and 53% on the layers from the bottom"], "rev-vdW-DF2 with spin–orbit coupling": ["Γ, with 1% and 99% on the layers from the bottom", "Γ, with 46% and 54% on the layers from the bottom"], "HSE06": ["0.30 of the way from Γ to M, with 37% and 63% on the layers from the bottom", "Γ, with 47% and 53% on the layers from the bottom"]}}, "bridge": {"sites": "midway between the hollows", "energy_over_the_first_hollow_meV_per_cell": {"r²SCAN+rVV10": 42.89, "LDA": 46.29, "HSE06-D3(BJ)": 54.69}, "spacing_A": {"r²SCAN+rVV10": 2.96, "LDA": 2.77}, "upward_force_left_on_the_upper_layer_eV_per_A_per_cell": {"HSE06-D3(BJ)": -0.119}}, "eclipsed": {"sites": "AcBbA AbBcA", "energy_over_the_first_hollow_meV_per_cell": {"r²SCAN+rVV10": 221.64, "optB86b-vdW": 232.35, "LDA": 223.67, "HSE06-D3(BJ)": 277.78}, "spacing_A": {"r²SCAN+rVV10": 3.562, "rev-vdW-DF2": 3.492, "optB86b-vdW": 3.489, "LDA": 3.426}, "upward_force_left_on_the_upper_layer_eV_per_A_per_cell": {"HSE06-D3(BJ)": -0.11}}}, "sliding_between_the_hollows": {"change_in_the_step_from_the_first_to_the_second_mV": {"r²SCAN+rVV10": 8.4, "rev-vdW-DF2": 32.6, "optB86b-vdW": 32.9, "LDA": 41.1, "HSE06-D3(BJ)": 0.9}, "half_the_change_in_polarisation_pC_per_m": {"r²SCAN+rVV10": 0.037, "rev-vdW-DF2": 0.144, "optB86b-vdW": 0.146, "LDA": 0.182, "HSE06-D3(BJ)": 0.004}, "methods_agree_on_that_change's_sign": "too small to tell in some"}, "r²SCAN+rVV10_along_the_long_diagonal": {"shift_from_the_eclipsed_stacking_A": [0.0, 2.325, 2.907, 3.488], "energy_meV_per_cell": [221.64, 0.0, 15.25, 42.89], "spacing_A": [3.562, 2.832, 2.851, 2.96], "potential's_step_mV": [0.0, -4.2, 23.1, 0.0]}, "r²SCAN+rVV10_structure_in_the_first_hollow": {"cell_A": [[3.4881, -2.0138, 0.0], [3.4881, 2.0138, 0.0], [0.0, 0.0, 31.0]], "fractional_positions": {"Se": "0.0000 0.0000 0.2392; 0.3333 0.3333 0.3345; 0.0000 0.0000 0.4544; 0.3333 0.3333 0.5457; 0.6667 0.6667 0.6655; 0.3333 0.3333 0.7608", "In": "0.6667 0.6667 0.2809; 0.3333 0.3333 0.4149; 0.6667 0.6667 0.5851; 0.0000 0.0000 0.7191"}}, "notes_on_the_results": {"doubts": ["A layer's own planes slip into another stacking at these shifts from the eclipsed one, with these energies a cell over the first hollow: in r²SCAN+rVV10 at 1.2 Å (−62 meV); in rev-vdW-DF2 at 1.2 Å (−91 meV) and 2.9 Å (−158 meV); in optB86b-vdW at 1.2 Å (−105 meV) and 2.9 Å (−185 meV); in LDA at 1.1 Å (−103 meV). Holding its mean place shears it, which can set that off. Those points are left out below, and where one lies between the hollows no barrier, stress or wall is given. In the hollows the layers may keep their form only by symmetry.", "In r²SCAN+rVV10 and LDA a layer's own planes begin to slip between the hollows, and may give way between the sampled shifts, so no barrier, stress or wall is given."]}, "run_times": ["r²SCAN+rVV10 relaxation in VASP, 3 runs (5 atoms): 115 to 255 s each on 8 vCPUs (AMD EPYC, Intel Xeon).", "r²SCAN+rVV10 relaxation in VASP, 14 runs (5 to 10 atoms): 342 to 2,426 s each on 16 vCPUs (AMD EPYC, Intel Xeon).", "r²SCAN+rVV10 single point and bands in VASP (10 atoms): 576 s on 16 vCPUs (AMD EPYC).", "r²SCAN+rVV10 single points in VASP (10 atoms): 1,205 s on 16 vCPUs (AMD EPYC).", "rev-vdW-DF2 relaxation in VASP, 6 runs (5 to 10 atoms): 88 to 358 s each on 8 vCPUs (AMD EPYC, Intel Xeon).", "rev-vdW-DF2 relaxation in VASP, 4 runs (10 atoms): 597 to 1,845 s each on 16 vCPUs (AMD EPYC, Intel Xeon).", "rev-vdW-DF2 single point and bands in VASP (10 atoms): 107 s on 16 vCPUs (AMD EPYC).", "rev-vdW-DF2 single point and bands with spin–orbit coupling in VASP (10 atoms): 445 s on 32 vCPUs (AMD EPYC).", "rev-vdW-DF2 single points in VASP (10 atoms): 408 s on 8 vCPUs (AMD EPYC).", "optB86b-vdW relaxation in VASP, 6 runs (5 to 10 atoms): 81 to 352 s each on 8 vCPUs (AMD EPYC).", "optB86b-vdW relaxation in VASP, 4 runs (10 atoms): 537 to 1,891 s each on 16 vCPUs (AMD EPYC, Intel Xeon).", "optB86b-vdW single point and bands in VASP (10 atoms): 180 s on 16 vCPUs (AMD EPYC).", "optB86b-vdW single points in VASP (10 atoms): 554 s on 8 vCPUs (AMD EPYC).", "LDA relaxation in VASP, 6 runs (5 to 10 atoms): 32 to 240 s each on 8 vCPUs (AMD EPYC).", "LDA relaxation in VASP, 4 runs (10 atoms): 345 to 1,858 s each on 16 vCPUs (AMD EPYC).", "LDA single point and bands in VASP (10 atoms): 69 s on 16 vCPUs (Intel Xeon).", "LDA single points in VASP (10 atoms): 331 s on 8 vCPUs (AMD EPYC).", "HSE06-D3(BJ) single point in VASP, 3 runs (10 atoms): 1,019 to 2,280 s each on 32 vCPUs (AMD EPYC, Intel Xeon).", "r²SCAN+rVV10 single points with spin in VASP (10 atoms): 804 s on 16 vCPUs (AMD EPYC).", "r²SCAN+rVV10 single points of the layers, together and alone, in VASP (10 atoms): 350 s on 16 vCPUs (AMD EPYC)."]}